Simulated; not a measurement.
{"formula": "Sr2CuSn6", "space_group": "Amm2", "property": "plasma frequency and Fermi velocity", "method": {"name": "r²SCAN", "program": "The DFT code and BoltzTraP2 26.3.1", "known_error": "In our tests on 28 metals, its plasma frequencies missed the measured ones by 13% in the median and were mostly too high, most of all in the magnets Fe and FeSn, at 1.7 and 2.6 times the measured."}, "notes": ["BoltzTraP2 interpolated the bands from 983 irreducible k-points. The sums over the Fermi surface are at 300 K, without spin–orbit coupling. The plasma frequency is Drude's, unscreened. All electrons are taken to have one mean free path λ, which isn't calculated. Correlations that make electrons heavier are left out.", "The remaining notes are on the crystal's structure and ground state.", "r²SCAN puts grey tin, the reference for Sn, about 0.1 eV per atom too far below white tin, the metal (against the real difference in Mehl et al., arXiv:2010.07168). So a metal's formation energy can be about 0.1 eV too high for each Sn atom, as our fit to measured intermetallics also finds, with a wide scatter. That changes its energy above the hull only where elemental Sn is a competing phase."], "structure": {"cell": {"a": 4.578, "b": 4.499, "c": 24.8}, "sites": [["Sr", "2a", 0, 0, 0], ["Sr", "2a", 0, 0, 0.3357], ["Cu", "2b", 0.5, 0, 0.5561], ["Sn", "2a", 0, 0, 0.6115], ["Sn", "2a", 0, 0, 0.7274], ["Sn", "2b", 0.5, 0, 0.1117], ["Sn", "2b", 0.5, 0, 0.2278], ["Sn", "2b", 0.5, 0, 0.4524], ["Sn", "2b", 0.5, 0, 0.882]], "relaxed_in": "r²SCAN", "starting_structure": "a calculated one from the Alexandria database"}, "values": {"plasma_frequency_eV": 4.53, "rms_fermi_velocity_1e5_m_per_s": 7.95, "resistivity_times_mean_free_path_1e-16_ohm_m2": 20.8, "lowest_plasma_frequency_eV": 1.51, "highest_plasma_frequency_eV": 5.65, "resistivity_times_mean_free_path_along_best_axis_1e-16_ohm_m2": 13.4, "resistivity_times_mean_free_path_along_worst_axis_1e-16_ohm_m2": 133}, "ground_state": {"method": "r²SCAN", "program": "dft", "energy_above_hull_meV_per_atom": 38, "magnetic_order": "none"}, "notes_on_the_results": {"notes": ["The plasma frequency is 5.65 eV along a, 5.23 along b and 1.51 along c, with a root mean square of 4.53. On their own k-mesh, these sums have 0.35 states per eV and atom at the Fermi level.", "The resistivity times λ is 13.4 × 10⁻¹⁶ Ω m² along a, 16.1 along b and 133 along c, with a harmonic mean of 20.8."]}, "run_times": {"this_property": ["r²SCAN single point with band energies, 7 runs (9 atoms, 243 k-points): from 12 s (bands at 79 k-points) to 47 s (bands at 983 k-points) on 16 vCPUs (AMD EPYC), summing to 3.6 min.", "BoltzTraP2, band interpolation and Boltzmann transport, 4 runs (9 atoms): from 5 s (6 bands, 79 irreducible k-points) to 13 s (6 bands, 983 irreducible k-points) on 4 vCPUs (AMD EPYC), summing to 32 s.", "Together these used 61 vCPU-minutes."]}}